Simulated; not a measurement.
{"formula": "TlCuPu2Se4", "space_group": "Cmcm", "property": "relaxed structure and formation energy", "method": {"name": "r²SCAN+rVV10", "program": "dft", "known_error": "On compounds of Pa to Cm in our tests, with or without rVV10, it missed over 50 measured formation enthalpies by 0.07 to 0.08 eV per atom and 147 volumes by 2.2% on average."}, "notes": ["A learned potential took the relaxation's first steps, and DFT finished it. No distortion of lower symmetry was looked for, except any that an order of spins or orbitals brings, so the crystal may be unstable against one.", "The values with spin–orbit coupling rest on a further run, with no atom moved and the spins started along c. All the others leave it out. With Pa to Cm we haven't tested the coupling's effect on the formation energy against measurement, and it can differ much between functionals and between programs.", "The hull is built from a list of measured and predicted phases of these elements, in the same method. Most of those were relaxed by a learned potential and then loosely by DFT, which in a few left the potential's cell as it was.", "In our tests the cohesive energies of 22 transition metals missed by 0.4 eV per atom on average, and a compound carries its elements' errors in proportion.", "In our tests the cohesive energies of Th to Cm missed by up to 1 eV per atom.", "Without spin–orbit coupling, which lowers free atoms of Tl, Pb, Bi and Po, the cohesive energy is too high.", "The density takes Pu's mass number as 244.", "A label such as Se1 counts that element's sites, in the structure's order.", "The formation energy is relative to hcp Tl, fcc Cu, distorted δ-Pu (not its usual form, antiferromagnetic in r²SCAN+rVV10, unlike the real metal) and trigonal Se.", "Our list of phases has no other structure of this formula, so none was compared.", "A partly filled 5f shell has several states in r²SCAN, and a calculation can end in one that is up to 0.1 eV per atom above the lowest, with another gap and another ranking of the magnetic orders.", "The moments on plutonium are the spins alone, without the orbital moment, which opposes the spin and is usually as large or larger. The real moments on plutonium, and their order, may be quite different, or they may vanish. With five 5f electrons plutonium's real moment is about 1 μB at most, and with six it is zero, so a larger spin here doesn't mean a larger real moment.", "Plutonium has no stable isotope, so this crystal is radioactive.", "r²SCAN+rVV10 can choose the wrong magnetic order, or give one to a crystal that really has none."], "caution": "Some of these results are doubtful; see the notes after them.", "structure": {"cell": {"a": 4.137, "b": 14.379, "c": 14.234}, "sites": [["Tl", "4c", 0, 0.1107, 0.25], ["Cu", "4c", 0, 0.841, 0.25], ["Pu", "8f", 0, 0.367, 0.0612], ["Se", "4a", 0, 0, 0], ["Se", "4c", 0, 0.4359, 0.25], ["Se", "8f", 0, 0.2632, 0.6154]], "relaxed_in": "r²SCAN+rVV10", "before_relaxation": {"source": "a calculated one from the Alexandria database", "space_group": "Cmcm", "cell": {"a": 4.156, "b": 14.308, "c": 14.337}, "sites": [["Tl", "4c", 0, 0.1104, 0.25], ["Cu", "4c", 0, 0.8389, 0.25], ["Pu", "8f", 0, 0.3668, 0.0611], ["Se", "4a", 0, 0, 0], ["Se", "4c", 0, 0.4325, 0.25], ["Se", "8f", 0, 0.263, 0.6121]]}}, "values": {"formation_energy_eV_per_atom": -1.339, "energy_above_hull_meV_per_atom": 3, "cohesive_energy_eV_per_atom": 4.43, "band_gap_eV": 0.45, "gap_is_direct": true, "least_direct_gap_eV": 0.45, "density_g_per_cm3": 8.41, "volume_Å3_per_atom": 26.46, "magnetic_order": "antiferromagnetic", "kind_of_order_is_decided_in_this_method": true, "net_moment_μB_per_formula_unit": 0.0, "formation_energy_with_spin_orbit_eV_per_atom": -1.295, "band_gap_with_spin_orbit_eV": 0.39, "dimensions_of_bonding": 3, "is_polar": false, "nearest_neighbours_Å": {"Cu–Se": 2.43, "Pu–Se": 2.86, "Tl–Se": 3.26}, "neighbours": {"Tl": "8 Se (2 at 3.26, 4 at 3.35 and 2 at 3.90 Å) and 3 Cu (1 at 3.88 and 2 at 3.91 Å) [1 more Se at 4.68 Å]", "Cu": "4 Se (2 at 2.43 and 2 at 2.48 Å) [CuSe₄ tetrahedron, angles 104 to 113°]", "Pu": "6 Se at 2.86 to 2.95 Å [PuSe₆ octahedron, angles 84 to 94°]", "Se1": "4 Pu at 2.95 Å and 2 Tl at 3.90 Å", "Se2": "2 Cu at 2.48 Å (113° apart), 2 Pu at 2.86 Å and 2 Tl at 3.26 Å", "Se3": "1 Cu at 2.43 Å, 3 Pu (2 at 2.89 and 1 at 2.92 Å) and 2 Tl at 3.35 Å"}, "shortest_distances_of_other_pairs_Å": {"Cu–Pu": 3.41}, "lowest_mixture_of_other_formulas": [{"formula": "TlCuPuSe3", "space_group": "Cmcm", "share_of_atoms": 0.375, "formation_energy_eV_per_atom": -1.041, "structure_is_by_analogy": true}, {"formula": "Pu2Se3", "space_group": "Pnma", "share_of_atoms": 0.312, "formation_energy_eV_per_atom": -1.929, "structure_is_from": "the Materials Project"}, {"formula": "TlPuSe2", "space_group": "R-3m", "share_of_atoms": 0.25, "formation_energy_eV_per_atom": -1.394, "structure_is_from": "Alexandria"}, {"formula": "Cu", "share_of_atoms": 0.062}], "energy_above_that_mixture_meV_per_atom": 3}, "notes_on_the_results": {"notes": ["Through its 8 Se, Tl shares faces with 2 Tl, edges with 3 Cu and 10 Pu, and corners with 2 Tl, 2 Cu and 4 Pu. Through its 4 Se, Cu shares edges with 3 Tl and 4 Pu, and corners with 2 Tl, 2 Cu (Cu–Se–Cu 113°) and 2 Pu. Through its 6 Se, Pu shares edges with 5 Tl, 2 Cu and 5 Pu, and corners with 2 Tl, 1 Cu and 3 Pu (Pu–Se–Pu 140 to 180°).", "Its gap is called direct or indirect in the zone of the magnetic cell, which is twice as large as the crystal's primitive cell and folds its bands. r²SCAN puts the filled 5f levels of plutonium too high and the empty ones too low, so the real gap may be much wider than r²SCAN's.", "Spin–orbit coupling changes the gap by at most a third, and on average narrows the direct gaps by under a third of the least one, so the bands are taken not to be inverted by it. Its band edges weren't searched for again with spin–orbit coupling, so its gap with that may be too wide.", "A run with spin–orbit coupling can settle in several states, so it was started both afresh and from the saved density of a run without the coupling. The start from the density gives the values with the coupling, since it ended 62 meV per Pu atom below the fresh start, which had a gap of 0.12 eV. These starts can't rule out a still lower state. Each run that read the density was on the DFT code, and its time includes a repeat of the run that saved it."]}, "run_times": {"relaxation_and_ground_state": ["The learned potential PET-OMat, first guess at the structure, which DFT may not use (16 atoms): 9 s on 4 vCPUs (Intel Xeon).", "r²SCAN+rVV10 single point (16 atoms, 24 k-points, spin-polarised): 5.2 min on 4 vCPUs (Intel Xeon).", "r²SCAN+rVV10 single point, 7 runs (spin-polarised, light settings): from 2.5 min to 13 min (both of those: 16 atoms, 180 k-points) on 16 vCPUs (Intel Xeon), summing to 54 min.", "r²SCAN+rVV10 single point, 6 runs (spin-polarised, light settings): from 7.8 min to 23 min (both of those: 32 atoms, 90 k-points) on 32 vCPUs (Intel Xeon), summing to 78 min.", "r²SCAN+rVV10 relaxation, 5 runs (spin-polarised): from 6.1 min (16 atoms, 96 k-points, 2 steps) to 21 min (16 atoms, 96 k-points, 13 steps) on 16 vCPUs (Intel Xeon), summing to 66 min.", "r²SCAN+rVV10 relaxation (16 atoms, 240 k-points, spin-polarised, 2 steps): 16 min on 32 vCPUs (Intel Xeon).", "r²SCAN+rVV10 relaxation, with its SCF unconverged (16 atoms, 240 k-points, spin-polarised): 9.6 min on 16 vCPUs (Intel Xeon).", "r²SCAN+rVV10 single point with band energies, 3 runs (32 atoms, spin-polarised): from 3.4 min (20 k-points, bands at 9 k-points) to 14 min (48 k-points, bands at 66 k-points) on 16 vCPUs (Intel Xeon), summing to 23 min.", "r²SCAN+rVV10+SOC single point with band energies, 2 runs (32 atoms, 20 k-points, bands at 9 k-points): 67 to 82 min each on 16 vCPUs (Intel Xeon).", "Together these used 131 vCPU-hours."]}}